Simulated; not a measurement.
{"formula": "Mg2WMoO6", "space_group": "P2_1/c", "property": "orbital make-up of the electronic states", "method": {"name": "r²SCAN+U (U = 3 eV on W and 2.7 eV on Mo), with Löwdin's projections of the states", "program": "our DFT code", "known_error": "In our tests on eleven compounds of Cr to Ni, VASP's U, which acts on other orbitals than our DFT code's, gave the d states 1 to 9 points more of the valence edge, in one made the lowest empty state another band's, and moved the d states' centre up by up to 0.4 eV and the anion's p down by up to 0.6 in the five where those were compared, while another choice of orbitals often changes a share by 10 to 60% of itself."}, "notes": ["Our DFT code projects the states on free atoms' orbitals, made orthogonal by Löwdin's method, and our own script averages over energy, so counts and shares are approximate.", "A shell's centre is the mean energy of the middle 80% of its filled states, over all its element's atoms, and its marks are the means around their 10% and 90% points. Its count includes its share of the bonds, so a formally empty shell has one too.", "What a shell has below the lowest energy that is counted, as in the 2s bands of N, O and F, is left out, so its count can be short.", "Energies are from the valence-band top, and states are counted down to −12 eV. A shell may have gaps between its marks, so its centre is a mean and needn't be a level. Weight in a distant band can pull a mark far out, and the centre too.", "The U lowers the filled states of the shell that it acts on and raises the empty ones, so these figures depend on its size.", "The shares of the highest filled and the lowest empty state are means over any states that are degenerate with them. Those within 0.3 eV can differ, since a flatter band nearby can outweigh that state.", "The rest of the states lies in shells that aren't named, such as most elements' outer s, or in no orbital, as between the atoms. Most metals' empty p shells aren't projected on, so their neighbours' counts and shares take in part of that weight.", "These states are calculated without spin–orbit coupling, which would split W 5d.", "The remaining notes are on the crystal's structure and ground state.", "The gap in r²SCAN+U may be too narrow, but a U on Mo or W can also open a gap in a crystal that is really a metal.", "The magnetic orders were compared without spin–orbit coupling, which is strong on W, and can change which is lowest.", "r²SCAN+U can choose the wrong magnetic order, or give one to a crystal that really has none."], "caution": "The crystal's structure or ground state is in some doubt; see the notes after the results.", "structure": {"cell": {"a": 5.242, "b": 5.377, "c": 9.264, "beta": 124.12}, "sites": [["Mg", "4e", 0.2685, 0.0354, 0.7583], ["W", "2a", 0, 0, 0], ["Mo", "2d", 0.5, 0, 0.5], ["O", "4e", 0.081, 0.1844, 0.4189], ["O", "4e", 0.2612, 0.6618, 0.4444], ["O", "4e", 0.3674, 0.098, 0.2407]], "relaxed_in": "r²SCAN+U (U = 3 eV on W and 2.7 eV on Mo)", "starting_structure": "a calculated one from the Alexandria database"}, "values": {"filled_shells": {"W 5d": {"electrons_per_atom": 3.3, "centre_eV": -5.21, "lower_mark_eV": -7.3, "upper_mark_eV": -0.4}, "Mo 4d": {"electrons_per_atom": 4.1, "centre_eV": -3.35, "lower_mark_eV": -6.9, "upper_mark_eV": -0.7}, "O 2p": {"electrons_per_atom": 5.1, "centre_eV": -4.5, "lower_mark_eV": -6.8, "upper_mark_eV": -2.6}}, "shares_within_0.3_eV_of_the_valence_band_top_percent": {"W 5d": 46, "O 2p": 38, "Mo 4d": 10, "the rest": 6}, "shares_within_0.3_eV_of_the_conduction_band_bottom_percent": {"W 5d": 64, "O 2p": 22, "Mo 4d": 7, "the rest": 8}, "shares_of_the_highest_filled_state_percent": {"W 5d": 52, "O 2p": 46, "the rest": 3}, "shares_of_the_lowest_empty_state_percent": {"W 5d": 71, "O 2p": 18, "the rest": 11}, "other_spins_edge_below_the_valence_band_top_eV": 2.27, "other_spins_edge_above_the_conduction_band_bottom_eV": 0.36, "top_and_bottom_have_opposite_spins": false}, "ground_state": {"method": "r²SCAN+U", "program": "our DFT code", "energy_above_hull_meV_per_atom": 83, "magnetic_order": "ferromagnetic"}, "notes_on_the_results": {"notes": ["The remaining notes are on the crystal's structure and ground state.", "Another structure of this formula, one from the Materials Project in space group P1, lies 24 meV per atom below the crystal.", "The lowest calculated mixture of competing phases rests on the fitted energy of W, with which that metal's compounds are usually off by 0.1 eV for each of its atoms, and seldom by over 0.3. Alloys and other metal-rich compounds of W are left out in r²SCAN+U, and one of them might lower the mixture.", "The electrons with a U may settle in several states, and this is the lowest that a search found in this cell."]}, "run_times": {"this_property": ["Our DFT code, r²SCAN+U single point with density of states (20 atoms, 100 k-points, 968-point k-mesh for the density of states, spin-polarised): 1.9 min on 16 vCPUs (Intel Xeon)."]}}